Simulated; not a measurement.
{"formula": "InAl4Te7", "space_group": "Pmn2_1", "property": "magnetic ground state among collinear orders", "method": {"name": "r²SCAN+rVV10", "program": "dft", "known_error": "On insulators without a U in our tests, it told rightly whether a magnet has a net moment or is an antiferromagnet in 124 of 135, missed measured ordered moments by 0.4 μB on average, and gave an order to 9 of 22 that really have none. Its competing phases and elements may have used any of our builds. Put on one zero, their energies agreed within 0.13 meV per atom in nine of ten, but about one magnetic run in fifty ended in another state."}, "notes": ["The moments are spins alone, and a site's is that within a sphere whose radius is about 0.4 of its atom's shortest bond.", "A label such as Te2 counts that element's sites, in the structure's order.", "The values with spin–orbit coupling rest on a further run, with no atom moved and the spins started along c. All the others leave it out.", "The ground state's band edges weren't searched for again with spin–orbit coupling, so its gap with that may be too wide. The ground state's two gaps alone don't show whether spin–orbit coupling has inverted the bands."], "caution": "Some of these results are doubtful; see the notes after them.", "values": {"magnetic_order": "antiferromagnetic", "kind_of_order_is_decided_in_this_method": true, "net_moment_μB_per_formula_unit": 0.0, "site_moments_μB": {"In": [0.19, -0.19], "Te2": [0.05, -0.05], "Te3": [0.06, -0.06]}, "with_spin_orbit": {"sizes_of_spin_moments_μB": {"In": 0.18}}, "without_it_on_the_same_k_points": {"sizes_of_spin_moments_μB": {"In": 0.19}}, "list_of_orders": [{"order": "the ground state's order (spins opposed in all of the In–In pairs at 6.86 Å, none at 7.01 Å and half at 9.22 Å)", "energy_meV_per_magnetic_atom": -8.7}, {"order": "spins opposed in none of the In–In pairs at 6.86 Å, all at 7.01 Å and all at 9.22 Å", "energy_meV_per_magnetic_atom": -8.3}, {"order": "spins opposed in none of the In–In pairs at 6.86 Å, all at 7.01 Å and none at 9.22 Å", "energy_meV_per_magnetic_atom": -7.2}, {"order": "spins opposed in none of the In–In pairs at 6.86 Å, all at 7.01 Å and half at 9.22 Å", "energy_meV_per_magnetic_atom": -7.1}, {"order": "parallel spins", "energy_meV_per_magnetic_atom": 0}]}, "structure": {"cell": {"a": 17.012, "b": 7.005, "c": 6.856}, "sites": [["In", "2a", 0, 0.0705, 0], ["Al", "4b", 0.1223, 0.6456, 0.1707], ["Al", "4b", 0.2486, 0.8411, 0.6809], ["Te", "2a", 0, 0.8104, 0.3351], ["Te", "4b", 0.1129, 0.7152, 0.7991], ["Te", "4b", 0.1159, 0.2927, 0.2911], ["Te", "4b", 0.2438, 0.2039, 0.7931]], "relaxed_in": "r²SCAN+rVV10", "starting_structure": "a calculated one from the Alexandria database"}, "ground_state": {"method": "r²SCAN+rVV10", "program": "dft", "energy_above_hull_meV_per_atom": 72}, "notes_on_the_results": {"notes": ["By their coarse meshes of k-points, the list's energies can be several meV off.", "Spins are opposed in all of the In–In pairs at 6.86 Å and in none at 7.01 Å. The spins form (001) layers 3.4 Å apart, two up and two down. With its spins parallel, the net moment is 1.00 μB per formula unit, which counts the spin outside the spheres too.", "This is the lowest state found from nine collinear starts. The list's distances and energies, per In, are from rougher runs with fewer k-points, on the structure relaxed from parallel spins. With the full k-points, and relaxed only where that promised a gain, this state lies 8.0 meV per In below parallel spins. Relaxing this order promised next to no gain, so its structure is the one to which the parallel start relaxed. The list leaves out further states, from −1.1 up.", "In r²SCAN+rVV10, a gap as narrow as this crystal's is often half the real one, or less."]}}